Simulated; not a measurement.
{"formula": "NaSn2(PO4)3", "space_group": "R-3c", "property": "point defect", "of": {"defect": "Cr on Sn's site"}, "method": {"name": "r²SCAN supercell at one k-point, searched from several starting structures in PBEsol, relaxed in VASP, given its energies by single points in our DFT code, corrected for its size, and set against HSE06's band edges", "program": "VASP 6.6.1 for the supercells' structures, with our DFT code for their energies, our DFT code for the band edges and the permittivity, our DFT code for the search for higher spins, and pydefect 0.10.1 for the correction", "known_error": "Twenty-nine levels of Ti to Cu, nearly all in tetrahedral semiconductors, were 0.2 eV from measured ones on average, but both in gaps of over 3.5 eV were 0.8 too high; formation energies were 0.5 eV off for Schottky and Frenkel pairs, nearly all in halides, and a like calculation of neutral oxygen vacancies was 0.8 eV off. All those tests but the oxygen vacancies' had VASP's energies for the supercells, and not our DFT code's. For those energies the cells weren't relaxed again in our DFT code, which would usually change the energies only slightly. A capture's relaxation and emission peak are more sensitive to that."}, "notes": ["Charges from +2 to −2 were calculated, in a supercell of 108 atoms whose images lie 8.9 Å apart. There, at one mean-value k-point, away from Γ, VASP relaxed 34 defect structures with PBEsol, and then, with r²SCAN, the best at each charge that the defect held. A relaxation stops, often at its first step in the second functional, once it is predicted to gain under 4 meV more in the first or 8 meV in the second, and that gain is counted. One that runs out of steps may have up to 50 meV left. The size correction (after Kumagai and Oba) uses a static permittivity of 6.2 to 6.7 by axis.", "The remaining notes are on the crystal's structure and ground state.", "The gap in r²SCAN is typically 20 to 30% too narrow, by our tests."], "caution": "Some of these results are doubtful; see the notes after them.", "values": {"host_band_gap_eV": 5.36, "stable_charges": null, "transition_levels": [{"charges": "+1/0", "above_valence_band_eV": null, "below_conduction_band_eV": null}, {"charges": "0/-1", "above_valence_band_eV": 2.13, "below_conduction_band_eV": 3.23}], "formation_energy_with_fermi_level_at_valence_band_top_eV": {"+1": null, "0": 0.94, "-1": 3.07}, "formation_energy_with_fermi_level_in_mid_gap_eV": 0.39, "growth_for_these_energies": {"favours_the_defect": "most", "chemical_potentials_from_elements_at_0_K_eV": {"Cr": -4.44, "Sn": -3.48}, "in_equilibrium_with": ["O₂ gas at 1000 K and 1 bar", "solid CrPO₄ from the Materials Project", "solid NaCrP₂O₇ from the Materials Project"]}, "unpaired_electrons": {"+1": 1, "0": 2, "-1": 3}, "capture_of_a_carrier": {"charge_before": 0, "captures": "electron", "zero_phonon_line_eV": 3.23, "relaxation_energy_eV": 0.9, "mean_phonon_energy_meV": 118, "huang_rhys_factor": 7.6, "classical_barrier_to_nonradiative_capture_eV": 1.52, "emission_peak_if_radiative_eV": 2.33, "emission_width_at_300_K_eV": 0.78}}, "structure": {"cell": {"a": 8.673, "c": 22.231}, "sites": [["Na", "6b", 0, 0, 0], ["Sn", "12c", 0, 0, 0.1452], ["P", "18e", 0.2926, 0, 0.25], ["O", "36f", 0.0182, 0.2053, 0.1929], ["O", "36f", 0.0222, 0.1887, 0.9146]], "relaxed_in": "r²SCAN", "starting_structure": "a calculated one from the Materials Project"}, "ground_state": {"method": "r²SCAN", "program": "our DFT code", "energy_above_hull_meV_per_atom": 0, "magnetic_order": "none"}, "notes_on_the_results": {"notes": ["Aligned by the mean electrostatic potential, HSE06's valence-band top lies 0.88 eV below r²SCAN's, and its conduction-band bottom 0.28 eV above r²SCAN's, whose gap is 4.20 eV with the supercell's settings. These values leave out spin–orbit coupling, which hardly changes the ground state's gap. Unless it is said below, a deep level stays put while those edges move, so its depth changes by that edge's shift.", "The formation energies and levels are from single points in our DFT code with r²SCAN, at the same k-point, on the structures that VASP relaxed: the perfect cell's and the defect's at charges of +2, +1, 0 and −1. The elements' energies are our DFT code's too, as the chemical potentials are. The structures, the spins, the orbitals that decide which states count and the relaxation that follows a capture are VASP's. So are r²SCAN's own gap and band edges above, and the energy by which the perfect crystal traps a carrier, which therefore compares only roughly with the energies here.", "At a charge of +1, with one unpaired electron and 76% of the atoms' spin on one Cr, it has 6 O at 1.85 to 1.90 Å, where Sn had 6 O at 2.01 to 2.04 Å. At a charge of 0, with two unpaired electrons and 91% of the atoms' spin on one Cr, it has 6 O at 1.88 to 1.96 Å, where Sn had 6 O at 2.01 to 2.04 Å. At a charge of −1, with three unpaired electrons and 98% of the atoms' spin on one Cr, it has 6 O at 1.95 to 1.99 Å, where Sn had 6 O at 2.01 to 2.04 Å.", "Where a closed shell's last filled and first empty orbitals lay close in energy and were at least partly localised, our DFT code relaxed it in r²SCAN both without spin and as a triplet. For the charge of +2, where they lay 0.17 eV apart, the triplet puts a hole into the valence band, and so isn't counted as a state of the defect; its total energy is 0.17 eV lower than the closed shell's. With the true, wider gap the defect might hold such a triplet, so the spin at +2 is unsure in r²SCAN. No state with opposed spins and no net moment was sought.", "At a charge of 0 the defect can capture an electron from the conduction-band bottom, which frees 3.23 eV. The atoms then move, by 1.4 amu^½ Å in mass-weighted distance, and give 0.90 eV to phonons, so the emission peaks at 2.33 eV. Of that relaxation, 0.36 eV is the correction for the cell's size, mostly for the ions' polarisation beyond it. The motion and its forces are only those within the cell. By the forces that set off that motion, the phonons' mean energy is 118 meV, and so the Huang–Rhys factor is 7.6. That makes the band 0.77 eV wide at half its height in the cold, and 0.78 eV at 300 K. The two states' parabolas cross 1.5 eV up, which is the classical barrier to capture without light. Any error in HSE06's gap passes into these energies. Stiff modes rule the phonons' mean energy, so the Huang–Rhys factor is a lower bound. This isn't the light of a transition within Cr's own d or f shells, which wasn't calculated. The electron is taken from its band's edge, though by this method it first traps itself in this crystal, by 0.57 eV, which would lower the zero-phonon line by as much. In our tests in GaN, this method's emission peaks were 0.15 to 0.9 eV too low.", "At a charge of 0 and −2 at least one starting structure didn't settle, or rearranged the whole cell, and is left out. Where Cr has a partly filled d or f shell, its levels are less sure, since r²SCAN misplaces such a shell.", "This method gives each carrier all of its band edge's move from r²SCAN to HSE06, or none of it, though a carrier may really take a part. Carriers that several atoms near the defect share are given none, which may leave the calculated state too low at a charge of +2 and +1. So the energy at a charge of +2 or +1 turns on that, and isn't settled. That leaves the list of stable charges and the level (+1/0) unsettled.", "These numbers aren't settled, and are only for information. The charges that came out stable are +1, 0 and −1. With the Fermi level at the valence-band top, the formation energy came out at 0.04 eV at a charge of +2 and 0.00 eV at +1. Counted from the valence-band top, the runs put the level (+1/0) at 0.94 eV.", "O₂ is taken as no richer than at 1000 K and 1 bar, and all else is at 0 K. With the Fermi level less than 2.29 eV below the conduction-band bottom its energy is below zero, so it would form until it had pushed the Fermi level back.", "Only the nearest neighbours are listed, so longer bonds may be left out. HSE06 often makes so wide a gap too narrow, by a few tenths of an eV or, in the widest, by over 2 eV, so levels may lie further from one edge or both than is given, and one just inside the true gap may be missed. The edges' error also passes into the formation energies of charged states, and of those with a shallow or localised carrier.", "Another form of this crystal is 1 meV per atom lower, so this one may be unstable to a distortion that this supercell can't hold."]}, "run_times": {"this_property": ["Our DFT code, r²SCAN single point (36 atoms, 25 k-points): 17 s on 4 vCPUs (Intel Xeon).", "Our DFT code, HSE06 single point (36 atoms, 16 k-points): 93 s on 16 vCPUs (Intel Xeon).", "Our DFT code, r²SCAN single point with band energies (36 atoms, 50 k-points, bands at 4 k-points): 30 s on 16 vCPUs (Intel Xeon).", "Our DFT code, r²SCAN DFPT Γ-point phonons, permittivity and Born charges with their ground state (36 atoms, 25 k-points, further k-points of its own for the field's response): 47 s on 16 vCPUs (AMD EPYC).", "pydefect, finite-size charge corrections, 24 runs: 2 to 4 s each on 4 vCPUs, summing to 58 s.", "Our DFT code, r²SCAN relaxation of a supercell's atoms, to compare its spins, 2 runs (108 atoms, 1 k-point): 1.7 min (3 steps) and 6.0 min (spin-polarised, 5 steps) on 4 vCPUs (Intel Xeon).", "Our DFT code, r²SCAN single point, 5 runs (108 atoms, 1 k-point): from 25 s to 3.2 min (spin-polarised) on 4 vCPUs (Intel Xeon), summing to 10 min.", "Its runs, timed or not, include those on the perfect crystal, and any on an element, but not those behind its hull of competing phases."]}}